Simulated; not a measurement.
{"formula": "CaPd3Ti4O12", "space_group": "Im-3", "property": "surface energy and band edges", "of": {"face": "(3 1 0)", "terminations": ["O, with PdTi2 (out of Pd2Ti2) at 0.61 Å and O at 1.22 Å beneath it as cut", "Pd (out of Pd2Ti2), with 3 O at 0.77 Å beneath it as cut"]}, "method": {"name": "r²SCAN on a slab", "program": "dft"}, "notes": ["The cut isn't flat, but goes round some atoms.", "The cut breaks 9.0 Ti–O (1.98 Å), 7.9 Ca–O (2.58 Å) and 5.6 Pd–O (2.04 Å) bonds per nm², besides 7.9 Pd–O (2.86 Å) contacts, for the two new faces together.", "The slab's two sides differ, so its energy and stress are their means, and any pair of numbers is in the order of the terminations.", "The slab is bare and stoichiometric. A learned potential (PET-OMat) chose its cut.", "The remaining notes are on the crystal's structure and ground state.", "The measured crystal that matches it was made under high pressure, and may be only metastable at normal pressure."], "caution": "Some of these results are doubtful; see the notes after them.", "values": {"mean_surface_energy_J_per_m2": null, "ionisation_energy_eV": null, "electron_affinity_eV": null}, "structure": {"cell": {"a": 7.494}, "sites": [["Ca", "2a", 0, 0, 0], ["Pd", "6b", 0, 0.5, 0.5], ["Ti", "8c", 0.25, 0.25, 0.25], ["O", "24g", 0, 0.179, 0.2947]], "relaxed_in": "r²SCAN", "starting_structure": "a measured one from the Crystallography Open Database", "slab": {"atoms": 160, "thickness_A": 19.0, "surface_cell": {"a": 7.49, "b": 12.43, "gamma": 107.5}}}, "ground_state": {"method": "r²SCAN", "program": "dft", "energy_above_hull_meV_per_atom": 80, "magnetic_order": "none"}, "notes_on_the_results": {"notes": ["As cut, the slab has an electric field inside, from a polar cut or from charge that passes between its sides, and it wasn't relaxed. Another termination of this face needn't have one. Such a field tilts a slab's levels, and makes its energy depend on its thickness. So its figures are unreliable, and none is given as a value.", "The remaining notes are on the crystal's structure and ground state.", "In our tests on compounds of Rh, Ir, Pd, Pt or Au with oxygen or a halogen, so narrow a gap in r²SCAN was typically 45 to 65% narrower than HSE06's, which may itself be too wide."], "on_the_method": {"known_error": "None applies, since it gives no value."}}, "run_times": {"this_property": ["The learned potential PET-OMat, first guess at the structure, which DFT may not use (20 atoms): 7 s on 4 vCPUs (Intel Xeon).", "The learned potential PET-OMat, screening and relaxations of candidate slabs, 5 runs: from 95 s (at most 128 atoms, 1 face) to 8.7 min (at most 128 atoms, 7 faces) on 16 vCPUs (AMD EPYC), summing to 22 min.", "r²SCAN single point, 22 runs: from 21 s (20 atoms, 165 k-points) to 29 min (160 atoms, 64 k-points, cell with vacuum) on 16 vCPUs, summing to 1.8 h.", "r²SCAN single point, 4 runs: from 33 s (20 atoms, 144 k-points) to 48 s (20 atoms, 240 k-points) on 4 vCPUs, summing to 2.7 min.", "r²SCAN relaxation in a fixed cell, 6 runs (cell with vacuum): from 36 s (40 atoms, 16 k-points, 6 steps) to 4.5 min (160 atoms, 9 k-points, 7 steps) on 16 vCPUs (AMD EPYC), summing to 13 min.", "r²SCAN single point with band energies, 3 runs (cell with vacuum): from 52 s (60 atoms, 25 k-points, bands at 13 k-points) to 4.8 min (160 atoms, 16 k-points, bands at 15 k-points) on 16 vCPUs (AMD EPYC), summing to 9.4 min.", "r²SCAN single point with band energies (20 atoms, 5×5×5 k-mesh, bands at 1 k-point): 9 s on 4 vCPUs (AMD EPYC).", "HSE06 single point with band energies (20 atoms, 5×5×5 k-mesh, bands at 2 k-points): 36 s on 16 vCPUs (AMD EPYC).", "HSE06 single point, 2 runs (9 k-points, cell with vacuum): 73 s (40 atoms) and 7.8 min (100 atoms) on 16 vCPUs.", "Together these used 42 vCPU-hours.", "These runs were for 6 cuts of its faces together."]}}